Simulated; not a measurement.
{"formula": "Rb3CeHo3Se8", "space_group": "R-3m", "property": "band gap", "method": {"name": "HSE06, without phonons or spin–orbit coupling", "program": "our DFT code", "known_error": "In our three tests on gaps that end in an empty f level, HSE06 without spin–orbit coupling lay 0 to 1.1 eV above the measured optical gap."}, "notes": ["Real 4f levels can lie within the gap, and absorb light below it.", "Coordinates of k are in the reciprocal axes of the conventional cell.", "The remaining notes are on the crystal's structure and ground state.", "Ho is calculated as trivalent, with its 4f electrons held in the core, so their moment and levels are left out. Its PAW file is pslibrary's, regenerated with an added f projector that was set by agreement with VASP.", "r²SCAN leaves the 4f electron of trivalent Ce at the Fermi level, which can make an insulator a metal. A partly filled 4f shell has several states in r²SCAN, and a calculation can end in one that is up to 0.1 eV per atom above the lowest."], "caution": "The crystal's structure or ground state is in some doubt; see the notes after the results.", "values": {"band_gap_eV": 1.95, "gap_type": "indirect", "valence_top_at": "Γ", "conduction_bottom_at": "zone-boundary point k = (0, 0, 1.5)", "least_direct_gap_eV": 2.01, "least_direct_gap_at": "zone-boundary point k = (0, 0, 1.5)"}, "structure": {"cell": {"a": 8.293, "c": 23.971}, "sites": [["Rb", "9d", 0.5, 0, 0.5], ["Ce", "3a", 0, 0, 0], ["Ho", "9e", 0.5, 0, 0], ["Se", "6c", 0, 0, 0.2683], ["Se", "18h", 0.1659, 0.8341, 0.6019]], "relaxed_in": "r²SCAN+rVV10", "starting_structure": "a calculated one from the Alexandria database"}, "ground_state": {"method": "r²SCAN+rVV10", "program": "our DFT code", "energy_above_hull_meV_per_atom": 24, "band_gap_eV": 1.06, "magnetic_order_without_the_4f_moments_of_Ho": "none"}, "notes_on_the_results": {"notes": ["The remaining notes are on the crystal's structure and ground state.", "Its Ce comes out tetravalent, with no moment, which is doubtful in a compound without N, O, F or Cl: in our tests Ce was trivalent in all 30 such compounds that had a gap and a measured structure, though most of their formulas ask for that. So the real crystal, if it exists, may have moments on Ce, and then a narrower gap or none, whatever the method's usual error."]}, "run_times": {"this_property": ["Our DFT code, HSE06 single point with band energies (15 atoms, 50 k-points, bands at 2 k-points): 5.4 min on 16 vCPUs (Intel Xeon)."]}}